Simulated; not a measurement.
{"material": "amorphous In₃₇Sn₃₄Zn₂₉ oxide", "nominal_atomic_percent": {"In": 14.65, "O": 60.4, "Sn": 13.47, "Zn": 11.49}, "how_its_cells_were_made": "The learned potential PET-MAD-S 1.6 cooled 6 melts of about 96 atoms (starting temperature 3600 to 4000 K) at 79 to 240 K/ps, with its pressure corrected to DFT's, to 45% of their starting temperature, and then to 300 K in a few ps. VASP, in r²SCAN+rVV10 without spin, then relaxed each glass's atoms and volume at 0 K. Springs kept the hot anions from pairing. So fast a quench leaves more disorder than a real glass has, and the composition may really crystallise or unmix.", "cell": "Number 5 of 6. One cell's values scatter about the glass's.", "atoms_in_the_cell": {"In": 14, "O": 58, "Sn": 13, "Zn": 11}, "structure": {"method": "A learned potential's quench, last relaxed in r²SCAN+rVV10 by our DFT code.", "cubic_cell_side_angstrom": 10.799, "positions_angstrom": {"In": [[9.35, 6.04, 3.64], [4.86, 4.31, 9.78], [8.06, 5.55, 9.07], [6.21, 7.87, 4.05], [3.14, 6.81, 4.38], [1.57, 1.03, 2.87], [9.76, 3.06, 8.29], [6.8, 4.52, 1.65], [8.56, 7.66, 6.41], [5.36, 9.51, 9.83], [10.44, 0.59, 0.2], [5.15, 7.1, 7.11], [2.3, 9.81, 0.37], [5.49, 10.28, 6.43]], "O": [[7.56, 6.24, 4.79], [9.06, 1.56, 9.64], [4.28, 8.12, 2.85], [7.89, 3.8, 7.76], [3.98, 0.25, 10.2], [6.21, 6.41, 2.32], [3.24, 0.01, 1.95], [4.85, 8.99, 7.94], [7.04, 10.58, 9.85], [10.24, 7.18, 5.13], [9.71, 4.39, 9.94], [3.25, 5.26, 2.96], [1.44, 0.44, 9.66], [4.71, 5.52, 5.59], [9.54, 9.51, 7.12], [5.79, 3.69, 3.29], [8.79, 7.33, 10.21], [6.19, 2.49, 9.74], [3.73, 6.07, 8.38], [0.35, 2.27, 1.3], [1.15, 7.7, 10.58], [7.09, 6.81, 7.68], [9.85, 6.53, 7.88], [2.11, 5.96, 6.05], [9.94, 4.11, 3.22], [10.79, 3.89, 6.61], [6.31, 2.8, 5.59], [3.67, 8.32, 10.62], [8.67, 0.22, 1.17], [3.81, 5.53, 0.39], [9.75, 10.06, 4.26], [10.11, 9.82, 9.54], [7.36, 0.65, 7.07], [1.28, 8.49, 8.09], [6.23, 8.0, 0.21], [7.38, 8.84, 2.65], [0.55, 1.87, 4.45], [7.16, 9.08, 5.6], [4.76, 1.16, 7.6], [4.53, 8.21, 5.37], [2.24, 3.12, 8.04], [1.56, 7.43, 3.15], [10.48, 1.32, 7.23], [5.03, 3.92, 7.78], [6.53, 5.25, 10.51], [8.11, 1.25, 4.08], [9.89, 7.75, 2.28], [1.88, 10.08, 4.25], [2.98, 3.15, 5.52], [0.64, 10.15, 1.7], [8.62, 5.65, 1.62], [2.17, 0.56, 7.08], [6.01, 1.35, 1.77], [5.12, 0.22, 4.47], [0.87, 5.02, 1.07], [8.15, 2.98, 1.29], [3.04, 2.59, 2.51], [3.41, 2.94, 10.62]], "Sn": [[2.61, 4.17, 1.35], [6.21, 1.76, 3.8], [7.39, 1.42, 0.18], [10.46, 7.86, 9.26], [3.34, 4.59, 6.91], [0.55, 10.38, 7.86], [0.36, 8.93, 3.58], [9.95, 3.93, 1.11], [4.7, 7.13, 1.18], [1.26, 2.3, 6.25], [7.97, 7.59, 1.21], [6.4, 2.4, 7.62], [3.13, 1.43, 8.78]], "Zn": [[3.86, 3.73, 3.95], [4.21, 1.46, 1.06], [0.74, 6.9, 1.47], [8.45, 10.62, 8.56], [8.6, 10.67, 5.71], [3.72, 9.87, 3.62], [0.26, 5.83, 6.42], [6.45, 4.67, 5.17], [2.65, 7.45, 9.13], [8.46, 10.41, 2.9], [9.59, 2.44, 4.0]]}}, "density": {"method": "The volume that VASP's r²SCAN+rVV10 gave after the learned potential's quench.", "known_error": "It was 4% from the measured density (root mean square) in 45 oxide glasses and dense films.", "g_per_cm3": 6.33}, "thermal_conductivity": {"method": "Calculated by the harmonic theory of Allen and Feldman, in r²SCAN+rVV10 without spin, by our plane-wave PAW DFT code. That relaxed the cell's atoms again at its volume, to 0.003 eV/Å, and found its force constants by perturbation theory, at 500 eV and Γ. They were interpolated to 4×4×4 wavevectors, with the long-ranged forces of the Born charges. A mode's diffusivity sums its couplings to the others by the heat flux, and we gave that sum's delta function a Gaussian's standard deviation of 1 meV, which is four spacings of the lower half of the modes. The modes have Bose–Einstein statistics, and the structure is frozen at every temperature. Anharmonicity, the long free paths of sound waves, any electrons' heat and a film's interfaces are left out.", "known_error": "It usually reads low, and it failed its check on films. For about 55 bulk oxide glasses at room temperature, it gave a median 0.8 of the measured value, and 0.65 to 1.1 for eight in ten. About a quarter of those were measured as diffusivities, which we multiplied by our own heat capacities. For 19 oxide and nitride films the median was 0.8 too, but that range was 0.5 to 1.6, and it predicted the changes between one laboratory's films no better than assuming none. In–Zn and In–Ga–Zn oxides read 0.45 to 0.75, and no oxide of Hf or Zr could be checked. Other temperatures are nearly unchecked, and the cold values can be much lower still, as Si₃N₄'s was at 100 K.", "cautions": ["Some of these results are doubtful; see the notes after them."], "at_300_k_w_per_m_k": 0.785, "along_x_y_and_z_at_300_k_w_per_m_k": [0.781, 0.8, 0.774], "by_temperature_w_per_m_k": {"100 K": 0.447, "150 K": 0.583, "200 K": 0.677, "250 K": 0.741, "300 K": 0.785, "400 K": 0.839, "500 K": 0.868, "600 K": 0.885}, "notes_on_the_results": {"cautions": ["In this cell, the Bragg reflections are near or over our limit for a glass, so there may be some crystalline order."]}}, "dielectric_response": {"method": "Perturbation theory in r²SCAN+rVV10 by our DFT code, on a shifted 2×2×2 mesh, with the ions' part from the harmonic modes at Γ. One soft mode can dominate that part in a cell.", "known_error": "These weren't themselves checked against measurements. In 356 oxide cells both constants were a median 2% above those of a method in VASP, whose static constant erred by about 25% against measured oxides. That one was 1.6 to 1.8 times too high for five of nine films with much La or Zr, and only 0.4 to 0.6 of the four highest measured constants, those of Nb₂O₅, SrTa₂O₆, LaLuO₃ and a bismuth borate.", "electronic_dielectric_constant": 4.28, "static_dielectric_constant": 16.4, "mean_born_charges_e": {"In": 3.21, "O": -2.08, "Sn": 3.97, "Zn": 2.18}}, "notes_on_the_results": {"remarks": ["1 of the 6 melts showed Bragg peaks at first, and ended amorphous only when cooled again, faster."]}, "run_times": ["r²SCAN+rVV10 relaxation, perturbation theory with a field and Allen–Feldman sums in our DFT code (96 atoms): 650 s on 16 vCPUs (AMD EPYC)."]}